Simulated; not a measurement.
{"formula": "Zr2FePdBi2", "space_group": "I-42d", "property": "Bader charges", "method": {"name": "r²SCAN, with Bader's analysis of the density", "program": "our DFT code", "known_error": "In our tests on over 100 crystals, our DFT code's and VASP's mean charges of an element differed by 0.01 e in the median, and by about 0.3 e at most, in perchlorates, where our DFT code's match a calculation with all the electrons."}, "notes": ["A Bader charge is not an oxidation state: in a salt it's usually smaller, and in an alloy it also counts how the atoms share the space.", "Our own script averages the atoms' charges, and gives any maximum of the density on a bond between two like atoms of a non-metal or metalloid to those atoms.", "The values leave out spin–orbit coupling.", "The remaining notes are on the crystal's structure and ground state.", "r²SCAN puts the magnetic metals Cr, Fe and Co too low in energy beside many of their compounds, so one that has been made can seem unstable, most of all where that element is among its competing phases."], "caution": "The crystal's structure or ground state is in some doubt; see the notes after the results.", "values": {"mean_charges_e": {"Zr": 1.48, "Fe": -0.81, "Pd": -1.18, "Bi": -0.48}, "mean_basin_volumes_Å3": {"Zr": 16.0, "Fe": 16.8, "Pd": 22.0, "Bi": 28.2}}, "structure": {"cell": {"a": 6.357, "c": 12.594}, "sites": [["Zr", "8d", 0.2371, 0.25, 0.125], ["Fe", "4a", 0, 0, 0], ["Pd", "4b", 0, 0, 0.5], ["Bi", "8d", 0.7626, 0.25, 0.125]], "relaxed_in": "r²SCAN", "starting_structure": "a calculated one from the Open Quantum Materials Database"}, "ground_state": {"method": "r²SCAN", "program": "our DFT code", "energy_above_hull_meV_per_atom": 54, "magnetic_order": "none"}, "notes_on_the_results": {"notes": ["The remaining notes are on the crystal's structure and ground state.", "Spin–orbit coupling narrows the gap in r²SCAN little, if at all. In our tests on such compounds of Pb, Bi or Po, that gap was typically 20 to 30% narrower than HSE06's, which may itself be too wide."]}, "run_times": {"this_property": ["Our DFT code, r²SCAN single point with Bader charges (12 atoms, 147 k-points): 41 s on 4 vCPUs (AMD EPYC)."]}}